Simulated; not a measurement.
{"formula": "PtSnSb", "space_group": "P2/m", "property": "electric field gradients and quadrupole couplings", "method": {"name": "r²SCAN", "program": "dft", "known_error": "These runs use's own PAW data, which differ from the ground state's."}, "notes": ["The gradients are for atoms at rest. Vzz is the tensor's principal value of largest size. A coupling is the size of eQVzz/h, for the isotope's tabulated quadrupole moment Q (Stone, IAEA, INDC(NDS)-0833, 2021). A site's number counts its element's sites in the structure's order.", "Spin–orbit coupling is left out, which can move the gradients at and beside Pt, Sn and Sb. In our tests it moved some heavy elements' by next to nothing, and Bi's in Bi₂Se₃ by over half."], "caution": "Some of these results are doubtful; see the notes after them.", "values": {"sites": {"Pt1": {"Vzz_1e21_V_per_m2": -6.19, "asymmetry": 0.75, "Vzz_axis": "towards a neighbouring Sn"}, "Pt2": {"Vzz_1e21_V_per_m2": 14.9, "asymmetry": 0.44, "Vzz_axis": "along b"}, "Sn": {"Vzz_1e21_V_per_m2": -9.3, "asymmetry": 0.06}, "Sb": {"Vzz_1e21_V_per_m2": 9.92, "asymmetry": 0.39, "isotope": "121Sb", "quadrupole_coupling_size_MHz": 130, "highest_NQR_line_MHz": 38.0}}}, "structure": {"cell": {"a": 5.43, "b": 3.938, "c": 6.654, "beta": 91.63}, "sites": [["Pt", "1a", 0, 0, 0], ["Pt", "1h", 0.5, 0.5, 0.5], ["Sn", "2m", 0.2091, 0, 0.6381], ["Sb", "2n", 0.2947, 0.5, 0.1335]], "relaxed_in": "r²SCAN", "starting_structure": "a calculated one from the Materials Project"}, "ground_state": {"method": "r²SCAN", "program": "dft", "energy_above_hull_meV_per_atom": 22, "magnetic_order": "none"}, "notes_on_the_results": {"notes": ["By Löwdin's projections in the DFT code, Pt1's d orbitals hold 8.99 electrons, and dxy + dx²−y² − (dxz + dyz)/2 − dz² is −0.08, with z along the axis of Vzz; Pt2's d orbitals hold 9.03 electrons, and dxy + dx²−y² − (dxz + dyz)/2 − dz² is −0.03, with z along the axis of Vzz. These counts move charge from anions to cations, so they compare only between sites with like neighbours, and to about 0.03 electron. A positive imbalance makes Vzz more positive, but uneven p orbitals, which aren't counted, often outweigh it.", "The gradient at Pt1 and Pt2 is what is left of large parts that cancel.", "At Sn and Sb, a coarser mesh of k-points may change the gradient by up to a quarter, or by 0.04 × 10²¹ V/m² where it is small.", "We haven't compared a gradient at Pt1 and Pt2 with measurement, so the known error doesn't cover it.", "The remaining notes are on the crystal's structure and ground state.", "The crystal lies 22 meV per atom above another structure of this formula, one from Alexandria in space group P2_1/c."]}, "run_times": {"this_property": ["r²SCAN single point with electric field gradients (6 atoms, 2,772 k-points): 75 s on 16 vCPUs (Intel Xeon).", "r²SCAN single point with electric field gradients on a coarser k-mesh as a check (6 atoms, 1,280 k-points): 1.8 min on 4 vCPUs (Intel Xeon).", "r²SCAN single point (6 atoms, 630 k-points): 51 s on 4 vCPUs (Intel Xeon).", "Together these used 31 vCPU-minutes."]}}